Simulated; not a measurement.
{"formula": "Rb2Co2PtS4", "space_group": "Fmmm", "property": "magnetic ground state among collinear orders", "method": {"name": "r²SCAN", "program": "dft", "known_error": "On insulators without a U in our tests, it told rightly whether a magnet has a net moment or is an antiferromagnet in 124 of 135, missed measured ordered moments by 0.4 μB on average, and gave an order to 9 of 22 that really have none. Its competing phases and elements may have used any of our builds. Put on one zero, their energies agreed within 0.13 meV per atom in nine of ten, but about one magnetic run in fifty ended in another state."}, "notes": ["The moments are spins alone, and a site's is that within a sphere whose radius is about 0.4 of its atom's shortest bond.", "The values with spin–orbit coupling rest on a further run, with no atom moved and the spins started along c. All the others leave it out.", "r²SCAN's large moments can open a gap in a chalcogenide or pnictide of Fe, Co or Ni that is really a metal, as FeSe is, though a real gap may also be over twice as wide."], "caution": "Some of these results are doubtful; see the notes after them.", "values": {"magnetic_order": "antiferromagnetic", "kind_of_order_is_decided_in_this_method": true, "net_moment_μB_per_formula_unit": 0.0, "site_moments_μB": {"Co": [1.12, -1.12]}, "with_spin_orbit": {"sizes_of_spin_moments_μB": {"Co": 1.11}}, "without_it_on_the_same_k_points": {"sizes_of_spin_moments_μB": {"Co": 1.12}}, "list_of_orders": [{"order": "spins opposed in none of the Co–Co pairs at 2.90 Å, all at 5.22 Å and all at 6.88 Å", "energy_meV_per_magnetic_atom": -0.5}, {"order": "spins opposed in none of the Co–Co pairs at 2.90 Å, all at 5.22 Å and none at 6.88 Å", "energy_meV_per_magnetic_atom": -0.3}, {"order": "spins opposed in none of the Co–Co pairs at 2.90 Å, none at 5.22 Å and all at 6.88 Å", "energy_meV_per_magnetic_atom": -0.2}, {"order": "parallel spins", "energy_meV_per_magnetic_atom": 0}, {"order": "spins opposed in all of the Co–Co pairs at 2.90 Å, all at 5.22 Å and none at 6.88 Å", "energy_meV_per_magnetic_atom": 2.9}, {"order": "the ground state's order (spins opposed in all of the Co–Co pairs at 2.90 Å, none at 5.22 Å and none at 6.88 Å)", "energy_meV_per_magnetic_atom": 3.4}]}, "structure": {"cell": {"a": 5.932, "b": 10.254, "c": 13.794}, "sites": [["Rb", "8i", 0, 0, 0.3384], ["Co", "8e", 0.25, 0.25, 0], ["Pt", "4a", 0, 0, 0], ["S", "16m", 0, 0.1758, 0.1087]], "relaxed_in": "r²SCAN", "starting_structure": "a calculated one from the Open Quantum Materials Database"}, "ground_state": {"method": "r²SCAN", "program": "dft", "energy_above_hull_meV_per_atom": 46}, "notes_on_the_results": {"notes": ["By their coarse meshes of k-points, the list's energies can be several meV off.", "Spins are opposed in all of the Co–Co pairs at 2.97 Å. The spins form alternating (100) layers, 3.0 Å apart.", "This is the lowest state found from 16 collinear starts. The list's distances and energies, per Co, are from rougher runs with fewer k-points, on the structure relaxed from parallel spins. With the two compared states relaxed and with the full k-points, this state lies 8.9 meV per Co below parallel spins. The order that is lowest in the list has no final run to set against this one, so the pattern of the opposed spins is in doubt. The list leaves out further states, from +2.9 up.", "This order ends lower than in the list, after a relaxation that strains the crystal by up to 2.3%."]}}